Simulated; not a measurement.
{"formula": "Ba2ScRuO6", "space_group": "Fm-3m", "property": "band gap", "method": {"name": "HSE06, without phonons or spin–orbit coupling", "program": "dft", "known_error": "In our one test on a magnet of a 4d or 5d metal HSE06's gap was about 2 eV wider than the measured one, and in 44 magnetic insulators of 3d metals it missed by 0.7 eV on average."}, "notes": ["Whether the gap is direct is judged in the zone of the magnetic cell, which is twice as large as the crystal's primitive cell and folds its bands.", "The remaining notes are on the crystal's structure and ground state.", "r²SCAN can choose the wrong magnetic order, or give one to a crystal that really has none."], "caution": "The crystal's structure or ground state is in some doubt; see the notes after the results.", "structure": {"cell": {"a": 8.138}, "sites": [["Ba", "8c", 0.25, 0.25, 0.25], ["Sc", "4a", 0, 0, 0], ["Ru", "4b", 0.5, 0.5, 0.5], ["O", "24e", 0.2587, 0, 0]], "relaxed_in": "r²SCAN", "starting_structure": "a calculated one from the Alexandria database"}, "values": {"band_gap_eV": 2.0, "gap_type": "indirect", "least_direct_gap_eV": 2.15}, "ground_state": {"method": "r²SCAN", "program": "dft", "energy_above_hull_meV_per_atom": 0, "band_gap_eV": 0.74, "magnetic_order": "antiferromagnetic"}, "notes_on_the_results": {"notes": ["The remaining notes are on the crystal's structure and ground state.", "The ground state leaves out spin–orbit coupling, which is strong on Ru, and can change or remove the moments, and with them the order and any gap."]}, "run_times": {"this_property": ["HSE06 single point with band energies (20 atoms, 32 k-points, bands at 1 k-point, spin-polarised): 36 s on 16 vCPUs (AMD EPYC)."]}}